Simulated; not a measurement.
{"formula": "Sr4Zr3TiO12", "space_group": "P-1", "property": "point defect", "of": {"defect": "Zr on Sr's site", "site": ["Sr", "2i", 0.4975, 0.9778, 0.7421]}, "method": {"name": "HSE06 supercell at one k-point, with the atoms held where r²SCAN left them after a search in PBEsol, and corrected for its size", "program": "VASP 6.6.1, with our DFT code for the band gap and the permittivities, and pydefect 0.10.1 for the correction", "known_error": "This sort of defect wasn't checked systematically, but donors' levels deeper than 0.1 eV were 0.3 eV from measured ones on average, and anion vacancies' 0.5 eV."}, "notes": ["Where Zr has a partly filled d or f shell, its levels are less sure, since its structures and spins come from semilocal functionals, and a hybrid too can misplace such a shell.", "Only the nearest neighbours are listed, so longer bonds may be left out.", "In such a compound of Ti, HSE06's gap may be too wide as well as too narrow, and the levels' depths err with it.", "The remaining notes are on the crystal's structure and ground state.", "In a wide-gap oxide of Ti, V, Nb, Ta, Mo or W, the gap in r²SCAN is typically 0 to 15% below the measured edge of absorption, by our tests."], "caution": "Some of these results are doubtful; see the notes after them.", "values": {"host_band_gap_eV": 4.24, "stable_charges": [2, 1, 0], "further_charges_may_be_stable": true, "transition_levels": [{"charges": "+2/+1", "above_valence_band_eV": 3.87, "below_conduction_band_eV": 0.36}, {"charges": "+1/0", "above_valence_band_eV": null, "below_conduction_band_eV": null}]}, "structure": {"cell": {"a": 5.736, "b": 5.742, "c": 8.138, "alpha": 89.94, "beta": 89.97, "gamma": 89.94}, "sites": [["Sr", "2i", 0.0022, 0.4805, 0.7416], ["Sr", "2i", 0.4975, 0.9778, 0.7421], ["Zr", "1a", 0, 0, 0], ["Zr", "1b", 0, 0, 0.5], ["Zr", "1e", 0.5, 0.5, 0], ["Ti", "1h", 0.5, 0.5, 0.5], ["O", "2i", 0.0636, 0.9849, 0.2511], ["O", "2i", 0.2023, 0.7017, 0.9663], ["O", "2i", 0.2417, 0.7264, 0.5309], ["O", "2i", 0.2735, 0.241, 0.5287], ["O", "2i", 0.2985, 0.2022, 0.9694], ["O", "2i", 0.4424, 0.4916, 0.2592]], "relaxed_in": "r²SCAN", "starting_structure": "a calculated one from the Materials Project"}, "ground_state": {"method": "r²SCAN", "program": "our DFT code", "energy_above_hull_meV_per_atom": 14, "magnetic_order": "none"}, "notes_on_the_results": {"notes": ["Charges from +2 to 0 were calculated, in a supercell of 80 atoms whose images lie 11.5 Å apart. There, at one mean-value k-point, away from Γ, VASP relaxed 13 defect structures with PBEsol, and then, with r²SCAN, the best at each charge that the defect held. A relaxation stops, often at its first step in the second functional, once it is predicted to gain under 4 meV more in the first or 8 meV in the second, and that gain is counted. One that runs out of steps may have up to 50 meV left. The size correction (after Kumagai and Oba) uses a static permittivity of 65 to over 200 by axis. Of two sites it is on the one that is lowest at a charge of +2, by 0.10 eV in PBEsol. Its other charges were started only there, and on another site its levels may differ.", "VASP then ran HSE06 on two of the defect's structures and on the perfect cell, with the atoms held. Those are the states that were stable in r²SCAN or might become so, with any other spin that lay lowest in PBEsol but that neither of the two could hold, and the hybrid hasn't tested any other charge. The valence-band top is the perfect cell's highest level, moved by r²SCAN's step from its k-point to the true top, and the gap of 4.2 eV is HSE06's by our DFT code.", "As the Fermi level rises through the gap, the defect's charge goes from +2 to +1, then 0. (+2/+1) lies 3.87 eV above the valence-band top and 0.36 eV below the conduction-band bottom. (+1/0) isn't settled: at a charge of 0, a further electron may well be held like the one before it, but this method can't show by how much. It isn't known whether the defect can turn negative.", "Counting from the valence-band top, the study from r²SCAN's energies, in the same gap, has (+2/+1) at 3.80 eV; (+1/0) not settled. That study's energy at a charge of +1 isn't plain r²SCAN's, whose self-interaction tends to spread a carrier. The trapped electron's energy is taken from its orbital, as calculated in the same structure without that carrier.", "At a charge of +2, it has 6 O at 2.14 to 2.22 Å, where Sr had 9 O at 2.53 to 3.07 Å (of which 3 O are now 3.14 to 3.73 Å away), and lies 0.6 Å off the site. At a charge of +1, with one unpaired electron and 92% of the atoms' spin on one Ti, it has 6 O at 2.11 to 2.24 Å, where Sr had 9 O at 2.53 to 3.07 Å (of which 3 O are now 3.17 to 3.70 Å away), and lies 0.6 Å off the site.", "With self-interaction taken out, the study in r²SCAN traps an electron 0.44 eV from the conduction-band bottom, at a charge of +1. Methods can differ by half an eV or more on such a carrier, even on one structure."]}, "run_times": {"this_property": ["Our DFT code, r²SCAN single point (20 atoms, 36 k-points): 22 s on 4 vCPUs (Intel Xeon Platinum 8488C).", "Our DFT code, HSE06 single point (20 atoms, 24 k-points): 62 s on 16 vCPUs (AMD EPYC).", "Our DFT code, r²SCAN single point with band energies (20 atoms, 64 k-points, bands at 4 k-points): 23 s on 4 vCPUs (Intel Xeon Platinum 8488C).", "Our DFT code, r²SCAN DFPT Γ-point phonons, permittivity and Born charges with their ground state (20 atoms, 36 k-points, further k-points of its own for the field's response): 3.0 min on 4 vCPUs (Intel Xeon 6975P-C).", "Our DFT code, r²SCAN DFPT Γ-point phonons with their ground state (20 atoms, 150 k-points): 2.1 min on 16 vCPUs (AMD EPYC).", "pydefect, finite-size charge corrections, 18 runs: 2 to 4 s each on 4 vCPUs, summing to 52 s.", "Its runs, timed or not, include those on the perfect crystal, and the semilocal search for the defect's structures."]}}